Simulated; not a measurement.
{"material": "amorphous SiO₂/largely crystalline HfO₂ with an oxide layer of 75% Sr and 25% Nd", "family": "dipole layers between amorphous silica and largely crystalline hafnia", "design": {"dopant": "Nd", "codopant": "Sr", "share": 75}, "added_cations_1e14_per_cm2": {"Nd": 1.81, "Sr": 5.44}, "method": "Learned potentials made this structure. NEP89 quenched the two films, and PET-MAD relaxed them, and then, with every mass set to 25 u, melted the middle of the stack at 5000 K, held it at 3200 K for 4.5 ps, cooled it to 1400 K in 9 ps and then to 100 K, and relaxed it. r²SCAN in our DFT code at 500 eV (PAW, Γ point, dipole correction) then relaxed it for up to 12 steps, towards 0.12 eV/Å. Atoms tagged 0 stayed where the potentials put them, and those tagged 2 moved as one body. The undoped stacks' and crystalline oxides' values were calculated beforehand in our DFT code, with the same PAW files. A threshold shift is the vacuum step of a blank, which is the same stack with a layer of HfO₂, less this stack's. The learned potential is poor for open 4f shells, so it melted La in place of Nd, and only the DFT relaxation tells the two apart. There Nd is trivalent, with its 4f electrons held in the core, so their levels are left out of the gap.", "check_against_measurements": "This method missed its check: for six elements, differences between mean shifts were 0.32 V off, where 0.25 was allowed and predicting no change gives 0.44. That supports a large change's direction, and not its size. The other quantities are unchecked. No measured shift was compared for Nd. Measured with Sr alone, in other stacks: the most negative of five caps of unknown dose (Kirsch et al., Applied Physics Letters, 2008), whose shifts were 0.25 to 0.6 V in size (Sivasubramani et al., VLSI Symposium 2007).", "limits": "There is no silicon channel, gate metal or fixed charge, and the layer was put at the interface by hand. The potentials have no explicit long-range electrostatics. PET-MAD's energies favour large dipoles more than r²SCAN's do, so it probably exaggerates differences between layers. The slab's free faces can set its gap. The melt's height is fixed by an assumed volume for each oxide, which the added thickness mostly repeats.", "note": "This is one small glass. Its step scatters from glass to glass by 0.6 to 1.2 V, depending on the layer, so only the mean of many is a prediction. A state's shares are as our DFT code divides it among the atoms, and another division would give other shares.", "caution": "Some of these results are doubtful; see the notes after them.", "zero_of_the_shifts": "The blank only adds HfO₂ to HfO₂, which should shift nothing, yet its vacuum step lies 0.26 ± 0.05 V from that of the stack with no layer, for an unknown cause. So the zero of these shifts is unsure by about that much, and those from the blank were mostly more negative than the measured ones.", "threshold_shift_of_all_cells_V": {"mean": -0.955, "standard_error": 0.083, "cells": 128, "mean_from_the_stack_with_no_layer": -0.69}, "r2SCAN": {"vacuum_step_hafnia_less_silica_eV": -2.392, "slab_gap_eV": 3.188, "highest_filled_state_shares": {"Si": 0.03, "O": 0.95, "Hf": 0.0, "Sr": 0.01, "Nd": 0.0}, "lowest_empty_state_shares": {"Si": 0.0, "O": 0.39, "Hf": 0.61, "Sr": 0.0, "Nd": 0.0}, "threshold_shift_V": 0.087, "largest_force_left_eV_per_angstrom": 0.076, "dopants": {"Nd": {"effective_coordination_number": 4.46, "oxygen_bond_angstrom": 2.375, "share_of_its_oxygens_on_Si": 0.9, "share_of_its_oxygens_on_Hf": 0.2}, "Sr": {"effective_coordination_number": 4.83, "oxygen_bond_angstrom": 2.507, "share_of_its_oxygens_on_Si": 0.75, "share_of_its_oxygens_on_Hf": 0.29}}, "Si_O_Si_bridges": 38, "oxygens_on_one_Si": 20, "O_O_bonds": 0}, "structure_from_the_learned_potentials": {"cell_angstrom": [10.5, 10.5, 29.0], "elements": "Si O Si Si Si O O Si O O Si O O O O O Si O Si O O O O Si O Si Si O O O O Si O O O Si Si Si O O O Si Si Si Si O Si O O O O O O Si O O Si O O O O O O O O O Si O O Si O O Hf Hf O O O O Hf O Hf O O O O O O O Hf O O O O Hf Hf O O O Hf Hf O O Hf Hf O O O Hf O O O O O O O Hf Hf O Hf O O O O O O O O Hf O Hf O Hf Hf O O Hf O Hf O Hf O Hf Hf O O Sr O O Sr O Sr O O O Nd O Sr Sr O Sr Nd", "tags": "00010100000110000111010101100011010000111011011010101100001101001110101121222121112211121121222212212221221122112221221111221112121121122122111111111111111111111", "positions_angstrom": [[4.517, 4.554, 6.04], [3.075, 4.313, 6.733], [4.161, 9.939, 6.057], [9.37, 8.996, 13.474], [8.043, 7.101, 6.123], [4.028, 0.62, 10.143], [4.951, 3.144, 5.384], [3.866, 0.668, 8.538], [1.1, 3.578, 8.4], [8.564, 9.489, 8.489], [5.426, 1.963, 6.4], [10.001, 10.112, 16.774], [9.571, 3.344, 12.936], [9.339, 2.092, 8.128], [1.422, 2.11, 6.293], [8.844, 5.83, 5.526], [1.598, 0.598, 6.873], [9.316, 7.7, 12.554], [4.298, 2.458, 13.8], [7.868, 10.125, 11.026], [9.036, 8.365, 6.185], [4.458, 5.946, 11.809], [6.899, 2.22, 6.966], [0.321, 7.176, 15.213], [2.257, 0.732, 8.352], [8.382, 6.947, 11.466], [8.905, 9.349, 10.083], [7.51, 6.721, 7.62], [4.508, 1.939, 7.754], [8.569, 0.456, 6.231], [1.523, 1.179, 11.338], [0.818, 10.259, 11.788], [5.689, 4.797, 7.147], [9.766, 6.068, 14.866], [2.621, 10.382, 5.838], [6.006, 6.187, 7.919], [9.541, 4.578, 6.242], [8.461, 1.982, 6.747], [8.77, 7.702, 10.112], [5.729, 5.966, 9.486], [9.988, 10.402, 12.878], [9.264, 9.726, 7.021], [5.403, 6.859, 10.842], [3.076, 1.674, 11.079], [1.624, 3.633, 6.847], [3.505, 1.678, 14.997], [9.645, 1.141, 16.312], [5.227, 0.574, 5.586], [3.179, 3.078, 10.43], [0.638, 4.596, 5.982], [0.87, 4.96, 11.911], [5.017, 7.252, 7.198], [1.913, 9.542, 12.711], [6.618, 8.392, 14.805], [9.304, 4.631, 7.875], [4.519, 5.859, 5.049], [5.155, 7.275, 5.572], [0.322, 10.137, 7.066], [0.513, 7.486, 16.832], [6.779, 7.123, 11.734], [6.736, 7.377, 5.188], [0.013, 8.639, 14.586], [4.384, 8.617, 5.151], [4.37, 9.854, 7.697], [10.496, 9.688, 10.484], [9.816, 3.455, 10.319], [9.913, 4.328, 11.72], [8.979, 3.137, 5.725], [1.916, 6.631, 14.911], [10.008, 3.449, 8.76], [3.719, 3.977, 13.744], [4.681, 8.197, 10.47], [3.741, 2.834, 22.431], [2.234, 6.596, 19.882], [8.984, 1.424, 21.946], [3.743, 1.462, 23.905], [1.994, 3.952, 22.129], [3.765, 7.89, 20.338], [0.242, 2.838, 22.426], [0.182, 10.48, 20.048], [5.384, 1.415, 19.785], [1.828, 9.858, 18.39], [5.489, 1.424, 21.945], [3.739, 6.722, 23.876], [2.1, 2.36, 18.278], [0.291, 7.501, 20.01], [7.268, 2.14, 20.232], [1.996, 9.209, 22.117], [5.53, 6.551, 19.857], [9.565, 1.97, 17.84], [7.241, 4.283, 23.949], [0.214, 2.597, 20.223], [3.738, 4.28, 23.951], [0.244, 8.092, 22.397], [5.489, 5.43, 23.515], [8.99, 3.949, 22.134], [3.82, 9.778, 16.508], [3.747, 9.518, 23.935], [8.994, 0.168, 23.523], [10.436, 9.054, 18.38], [5.489, 3.95, 22.139], [0.243, 4.283, 23.944], [7.244, 8.089, 22.401], [3.653, 3.722, 18.491], [0.24, 6.722, 23.869], [5.487, 6.677, 21.923], [3.735, 2.622, 20.325], [8.761, 6.388, 19.764], [5.498, 9.207, 22.12], [1.993, 6.682, 21.919], [3.731, 0.105, 19.88], [3.749, 4.898, 16.811], [7.238, 1.464, 23.906], [0.245, 9.52, 23.935], [0.243, 1.463, 23.896], [9.082, 1.279, 19.822], [3.745, 8.09, 22.399], [7.238, 6.723, 23.878], [2.066, 5.917, 16.84], [3.977, 5.29, 19.79], [2.729, 7.367, 18.108], [9.477, 4.895, 18.694], [8.985, 6.679, 21.92], [7.248, 9.519, 23.94], [0.764, 4.401, 16.498], [7.046, 5.391, 19.47], [8.545, 10.058, 18.958], [1.993, 5.43, 23.508], [6.818, 9.134, 16.254], [7.238, 2.836, 22.432], [8.713, 7.542, 18.11], [7.108, 8.856, 18.189], [8.991, 5.43, 23.51], [1.74, 4.983, 18.795], [7.207, 7.89, 20.272], [5.496, 0.168, 23.524], [1.997, 1.426, 21.944], [0.335, 3.55, 18.236], [8.994, 9.207, 22.118], [1.997, 0.168, 23.521], [5.206, 2.559, 18.134], [1.938, 0.994, 19.8], [3.813, 9.175, 18.329], [8.24, 1.418, 15.616], [7.847, 9.227, 13.987], [2.597, 5.191, 10.334], [5.796, 10.358, 18.551], [8.7, 5.392, 11.49], [8.092, 1.588, 13.142], [5.246, 8.682, 14.006], [5.524, 9.865, 11.78], [0.455, 1.594, 15.471], [5.888, 2.284, 13.985], [5.422, 7.7, 18.228], [4.44, 6.177, 14.031], [6.654, 6.772, 15.017], [8.195, 5.454, 16.396], [1.122, 3.705, 14.17], [3.914, 1.512, 12.476], [5.738, 1.012, 16.146], [2.108, 10.336, 15.023]]}, "structure_after_r2SCAN": {"cell_angstrom": [10.5, 10.5, 29.0], "elements": "Si O Si Si Si O O Si O O Si O O O O O Si O Si O O O O Si O Si Si O O O O Si O O O Si Si Si O O O Si Si Si Si O Si O O O O O O Si O O Si O O O O O O O O O Si O O Si O O Hf Hf O O O O Hf O Hf O O O O O O O Hf O O O O Hf Hf O O O Hf Hf O O Hf Hf O O O Hf O O O O O O O Hf Hf O Hf O O O O O O O O Hf O Hf O Hf Hf O O Hf O Hf O Hf O Hf Hf O O Sr O O Sr O Sr O O O Nd O Sr Sr O Sr Nd", "tags": "00010100000110000111010101100011010000111011011010101100001101001110101121222121112211121121222212212221221122112221221111221112121121122122111111111111111111111", "positions_angstrom": [[4.517, 4.554, 6.04], [3.075, 4.313, 6.733], [4.161, 9.939, 6.057], [9.61, 8.69, 13.531], [8.043, 7.101, 6.123], [4.03, 0.619, 10.143], [4.951, 3.144, 5.384], [3.866, 0.668, 8.538], [1.1, 3.578, 8.4], [8.564, 9.489, 8.489], [5.426, 1.963, 6.4], [10.243, 9.699, 16.817], [9.587, 3.162, 12.942], [9.339, 2.092, 8.128], [1.422, 2.11, 6.293], [8.844, 5.83, 5.526], [1.598, 0.598, 6.873], [9.473, 7.493, 12.504], [4.417, 2.176, 13.861], [7.934, 10.039, 11.095], [9.036, 8.365, 6.185], [4.468, 5.95, 11.811], [6.899, 2.22, 6.966], [0.661, 6.815, 15.163], [2.257, 0.732, 8.352], [8.436, 6.823, 11.447], [8.928, 9.278, 10.088], [7.51, 6.721, 7.62], [4.508, 1.939, 7.754], [8.569, 0.456, 6.231], [1.523, 1.077, 11.37], [0.908, 10.115, 11.804], [5.689, 4.797, 7.147], [10.175, 5.689, 14.677], [2.621, 10.382, 5.838], [6.006, 6.187, 7.919], [9.541, 4.578, 6.242], [8.461, 1.982, 6.747], [8.774, 7.628, 10.102], [5.742, 5.954, 9.489], [10.135, 10.142, 12.969], [9.264, 9.726, 7.021], [5.457, 6.838, 10.855], [3.06, 1.632, 11.092], [1.624, 3.633, 6.847], [3.573, 1.386, 15.02], [9.754, 0.709, 16.381], [5.227, 0.574, 5.586], [3.107, 3.065, 10.504], [0.638, 4.596, 5.982], [0.883, 4.805, 11.965], [5.017, 7.252, 7.198], [2.062, 9.438, 12.694], [6.849, 8.039, 14.859], [9.304, 4.631, 7.875], [4.519, 5.859, 5.049], [5.155, 7.275, 5.572], [0.322, 10.137, 7.066], [0.627, 7.011, 16.809], [6.844, 6.998, 11.766], [6.736, 7.377, 5.188], [0.347, 8.283, 14.542], [4.384, 8.617, 5.151], [4.37, 9.854, 7.697], [10.539, 9.562, 10.515], [9.84, 3.374, 10.318], [9.922, 4.186, 11.749], [8.979, 3.137, 5.725], [2.27, 6.291, 14.995], [10.008, 3.449, 8.76], [4.022, 3.749, 13.885], [4.812, 8.216, 10.495], [3.869, 2.264, 22.52], [2.357, 6.089, 19.955], [9.112, 0.853, 22.034], [3.871, 0.892, 23.994], [2.122, 3.382, 22.218], [3.891, 7.357, 20.43], [0.37, 2.267, 22.515], [0.276, 9.983, 20.122], [5.505, 0.895, 19.859], [1.946, 9.331, 18.539], [5.618, 0.853, 22.034], [3.867, 6.151, 23.965], [2.213, 1.852, 18.353], [0.414, 6.997, 20.108], [7.388, 1.613, 20.34], [2.124, 8.638, 22.206], [5.654, 6.036, 19.932], [9.673, 1.505, 17.912], [7.37, 3.712, 24.038], [0.341, 2.09, 20.298], [3.866, 3.709, 24.04], [0.373, 7.522, 22.486], [5.618, 4.86, 23.604], [9.118, 3.379, 22.223], [3.823, 9.389, 16.58], [3.876, 8.948, 24.024], [9.122, -0.403, 23.612], [10.549, 8.588, 18.431], [5.618, 3.38, 22.228], [0.372, 3.712, 24.033], [7.372, 7.518, 22.49], [3.773, 3.205, 18.594], [0.369, 6.152, 23.958], [5.615, 6.107, 22.012], [3.853, 2.088, 20.421], [8.896, 5.887, 19.844], [5.627, 8.636, 22.209], [2.122, 6.111, 22.008], [3.854, -0.408, 19.953], [3.868, 4.378, 16.948], [7.367, 0.894, 23.995], [0.374, 8.949, 24.024], [0.372, 0.893, 23.985], [9.208, 0.796, 19.889], [3.874, 7.519, 22.488], [7.367, 6.152, 23.966], [2.235, 5.432, 16.901], [4.106, 4.773, 19.882], [2.828, 6.876, 18.181], [9.64, 4.419, 18.783], [9.114, 6.108, 22.008], [7.376, 8.949, 24.029], [0.84, 3.994, 16.546], [7.188, 4.888, 19.605], [8.675, 9.596, 18.966], [2.121, 4.86, 23.596], [6.975, 8.668, 16.367], [7.367, 2.266, 22.521], [8.856, 7.064, 18.186], [7.217, 8.362, 18.293], [9.119, 4.86, 23.599], [1.872, 4.477, 18.861], [7.325, 7.391, 20.353], [5.625, -0.402, 23.613], [2.126, 0.855, 22.032], [0.471, 3.065, 18.268], [9.122, 8.637, 22.207], [2.125, -0.402, 23.61], [5.31, 2.026, 18.219], [2.056, 0.478, 19.884], [3.923, 8.695, 18.37], [8.338, 0.936, 15.7], [8.143, 8.848, 14.177], [2.565, 5.207, 10.379], [5.9, 9.846, 18.622], [8.72, 5.259, 11.491], [8.241, 1.285, 13.197], [5.496, 8.436, 14.083], [5.517, 9.86, 11.877], [0.524, 1.264, 15.53], [5.972, 1.747, 13.972], [5.527, 7.194, 18.301], [4.674, 5.949, 14.009], [6.873, 6.409, 14.98], [8.644, 5.221, 16.333], [1.202, 3.476, 14.11], [3.89, 1.431, 12.482], [5.823, 0.517, 16.162], [2.164, 10.111, 15.059]]}, "notes_on_the_results": {"known_limit": "Where our DFT code holds a lanthanide's 4f shell in the core, it uses pslibrary's PAW files with an added f projector. That projector was set by agreement with VASP, so a repeat in VASP isn't wholly independent. "}, "run_times": ["melt and quench of 2 cells with the learned potential PET-MAD, 64 runs (161 atoms): 1,930 to 5,712 s each on 4 vCPUs (AMD EPYC, Intel Xeon).", "r²SCAN relaxation in our DFT code, 128 runs (161 atoms): 146 to 1,354 s each on 16 vCPUs (AMD EPYC, Intel Xeon).", "HSE06 single point in our DFT code, 4 runs (161 atoms): 535 to 1,103 s each on 16 vCPUs (AMD EPYC, Intel Xeon)."]}